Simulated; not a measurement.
{"formula": "RhAl", "space_group": "Pm-3m", "property": "relaxed structure and ground state", "method": {"name": "rVV10", "program": "VASP 6.6.1", "in_general": "The crystal is relaxed with density functional theory in VASP, a plane-wave PAW code, using rVV10, a nonlocal van der Waals functional, with spin. DFT starts from a learned potential's guess (PET-MAD or PET-OMat) where that lies near the starting structure, and from the starting structure too where the guess goes far. A few collinear magnetic orders are tried wherever a moment survives, and the relaxation keeps the starting symmetry unless such an order lowers it. All this is at 0 K, for perfectly ordered crystals, without zero-point energy, spin–orbit coupling or a Hubbard U. VASP gives the energies, forces and stresses, and our own optimiser moves the atoms and the cell, with the stress corrected for the finite cutoff."}, "values": {"volume_Å3_per_atom": 13.75, "density_g_per_cm3": 7.84, "formation_energy_eV_per_atom": -1.042, "band_gap_eV": 0.0, "magnetic_order": "none"}, "structure": {"cell": {"a": 3.018}, "sites": [["Rh", "1a", 0, 0, 0], ["Al", "1b", 0.5, 0.5, 0.5]], "relaxed_in": "rVV10", "starting_structure": "a calculated one from the Materials Project", "before_relaxation": {"space_group": "Pm-3m", "cell": {"a": 2.977}, "sites": [["Rh", "1a", 0, 0, 0], ["Al", "1b", 0.5, 0.5, 0.5]]}}, "notes_on_the_results": {"notes": ["Relaxed RhAl: space group Pm-3m, 2 atoms in the primitive cell, 13.75 Å³ per atom, 7.84 g/cm³", "Neighbours: Rh has 8 Al at 2.61 Å and 6 Rh at 3.02 Å. Al has 8 Rh at 2.61 Å and 6 Al at 3.02 Å.", "Formation energy: −1.042 eV per atom, from fcc Rh (space group Fm-3m) and fcc Al (space group Fm-3m).", "Magnetism: no moments. No lower state came from starting with parallel spins.", "Band gap (rVV10): none, so it is a metal. The density of states at the Fermi level, averaged over about 0.1 eV, is 0.26 per eV per atom."]}, "run_times": {"this_calculation": ["VASP, rVV10 single point, 3 runs (2 atoms, light settings): from 13 s (1,458 k-points, spin-polarised) to 18 s (1,458 k-points) on 16 vCPUs, summing to 49 s.", "The learned potential PET-OMat, finite-difference Hessian to precondition DFT's relaxation, 2 runs (2 atoms): 8 to 9 s each on 4 vCPUs (AMD EPYC).", "VASP, rVV10 relaxation, 2 runs (2 atoms, 3 steps): 35 s (13×13×13 k-mesh) and 44 s (4,000 k-points) on 16 vCPUs (Intel Xeon).", "VASP, rVV10 single point with band energies (2 atoms, 1,458 k-points, bands at 140 k-points): 24 s on 16 vCPUs (AMD EPYC).", "Together these used 42 vCPU-minutes."]}}